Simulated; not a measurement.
{"formula": "CsCaErCl6", "space_group": "P312", "property": "effective masses", "method": {"name": "r²SCAN+rVV10 without spin–orbit coupling or phonons, as the bare bands' conductivity masses, averaged over each edge's carriers at 300 K", "program": "Our DFT code and BoltzTraP2 26.3.1"}, "notes": ["A carrier's mass is the harmonic mean over directions.", "The distance to the next band is the least at one k-point, among the states within 0.1 eV of the edge.", "Real 4f levels, which are left out, can lie within the gap, and then take the place of a band edge.", "The remaining notes are on the crystal's structure and ground state.", "Er is calculated as trivalent, with its 4f electrons held in the core, so their moment and levels are left out. Its PAW file is pslibrary's, regenerated with an added f projector that was set by agreement with VASP.", "The gap in r²SCAN+rVV10 is usually too narrow, but the 4f levels that are left out, above all Pr's and Tb's, can really lie inside a wide gap, and make the real one narrower still."], "caution": "Some of these results are doubtful; see the notes after them.", "structure": {"cell": {"a": 7.006, "c": 7.39}, "sites": [["Cs", "1a", 0, 0, 0], ["Ca", "1d", "1/3", "2/3", 0.5], ["Er", "1f", "2/3", "1/3", 0.5], ["Cl", "6l", 0.3851, 0.0121, 0.7055]], "relaxed_in": "r²SCAN+rVV10", "starting_structure": "a calculated one from the Alexandria database"}, "values": {"electron_mass_mₑ": 4.1, "electron_masses_by_direction_mₑ": {"in the ab plane": 3.3, "along c": 7.5}, "electron_density_of_states_mass_mₑ": 6.9, "effective_density_of_conduction_states_at_300_K_per_cm3": 4.5e+20, "conduction_bottom_at": "H", "distance_to_the_next_conduction_band_eV": 0.0, "hole_mass_mₑ": 8.1, "hole_masses_by_direction_mₑ": {"in the ab plane": 7.4, "along c": 10}, "hole_density_of_states_mass_mₑ": 15, "effective_density_of_valence_states_at_300_K_per_cm3": 1.5e+21, "valence_top_at": "L", "distance_to_the_next_valence_band_eV": 0.0}, "ground_state": {"method": "r²SCAN+rVV10", "program": "our DFT code", "energy_above_hull_meV_per_atom": 34, "magnetic_order_without_4f_moments": "none"}, "notes_on_the_results": {"on_the_method": {"known_error": "We have no test on bands as narrow as its electrons' and holes', whose masses depend strongly on the functional, and whose real carriers often hop as small polarons."}}, "run_times": {"this_property": ["Our DFT code, r²SCAN+rVV10 single point with band energies (9 atoms, 48 k-points, bands at 33 k-points): 12 s on 4 vCPUs (Intel Xeon).", "Our DFT code, r²SCAN+rVV10 single point with band energies, 4 runs (9 atoms, 48 k-points): from 11 s (bands at 320 k-points) to 19 s (bands at 187 k-points) on 16 vCPUs, summing to 54 s.", "BoltzTraP2, band interpolation and Boltzmann transport (9 atoms, 13 bands, 249 irreducible k-points): 4 s on 4 vCPUs (AMD EPYC).", "Together these used 15 vCPU-minutes."]}}